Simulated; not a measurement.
{"formula": "VBrCl3", "space_group": "P2_1/m", "property": "Bader charges", "method": {"name": "r²SCAN+U+rVV10 (U = 1 eV on V), with Bader's analysis of the density", "program": "our DFT code", "known_error": "In our tests on over 100 crystals, our DFT code's and VASP's mean charges of an element differed by 0.01 e in the median, and by about 0.3 e at most, in perchlorates, where our DFT code's match a calculation with all the electrons."}, "notes": ["A Bader charge is not an oxidation state: in a salt it's usually smaller, and in an alloy it also counts how the atoms share the space.", "Our own script averages the atoms' charges, and gives any maximum of the density on a bond between two like atoms of a non-metal or metalloid to those atoms.", "The remaining notes are on the crystal's structure and ground state.", "In our tests on five chlorides and bromides, the gap in r²SCAN with a U was up to 1.5 eV too narrow.", "r²SCAN+U+rVV10 can choose the wrong magnetic order, or give one to a crystal that really has none.", "A U can give moments to a compound with one d electron that really has none, as it does the metal SrVO₃, and VO₂, whose ions really pair."], "caution": "The crystal's structure or ground state is in some doubt; see the notes after the results.", "values": {"mean_charges_e": {"V": 1.82, "Br": -0.39, "Cl": -0.48}, "mean_basin_volumes_Å3": {"V": 10.0, "Br": 37.7, "Cl": 33.4}}, "structure": {"cell": {"a": 5.398, "b": 7.49, "c": 7.316, "beta": 89.63}, "sites": [["V", "2e", 0.2458, 0.25, 0.2431], ["Br", "2e", 0.4895, 0.25, 0.4969], ["Cl", "2e", 0.4872, 0.25, 0.0098], ["Cl", "4f", 0.012, 0.0191, 0.2471]], "relaxed_in": "r²SCAN+U+rVV10 (U = 1 eV on V)", "starting_structure": "a calculated one from the Alexandria database"}, "ground_state": {"method": "r²SCAN+U+rVV10", "program": "our DFT code", "energy_above_hull_meV_per_atom": 103, "magnetic_order": "antiferromagnetic"}, "notes_on_the_results": {"notes": ["The remaining notes are on the crystal's structure and ground state.", "The crystal's relaxation moved far from the starting structure."]}, "run_times": {"this_property": ["Our DFT code, r²SCAN+U+rVV10 single point with Bader charges (20 atoms, 4×4×4 k-mesh, spin-polarised): 2.1 min on 16 vCPUs (Intel Xeon)."]}}